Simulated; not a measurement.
{"formula": "Nb6Co7", "space_group": "R-3m", "property": "surface energy and work function", "of": {"face": "(0 1 -1 2)", "termination": "Nb2Co2, with Co at 0.53 Å beneath it as cut"}, "method": {"name": "r²SCAN on a slab", "program": "dft", "known_error": "In our r²SCAN tests on four faces of Fe and Ni, work functions were 0.25 to 1.0 eV too low, and Fe's mean surface energy matched measurement; other magnets' are untested."}, "notes": ["The slab was started in the crystal's magnetic order, and no other was tried at the face.", "The surface stress is rough: in our test on one face of a metal, it went from 0.8 to 1.9 N/m with the mesh and the thickness.", "The moments are sizes, for each element's outermost atoms, however deep those lie. Each is within a sphere whose radius is about 0.4 of its atom's shortest bond, so a change in that bond at the face changes the value by that alone.", "The cut breaks 35.6 Nb–Co (2.68 to 2.91 Å), 17.8 Nb–Nb (2.81 to 3.11 Å) and 8.9 Co–Co (2.41 Å) bonds per nm², for the two new faces together.", "The slab is bare and stoichiometric. A learned potential (PET-OMat) chose its cut and starting positions, from which r²SCAN relaxed it. A reconstruction may have been missed, and no other thickness was tried.", "The remaining notes are on the crystal's structure and ground state.", "r²SCAN puts the magnetic metals Cr, Fe and Co too low in energy beside many of their compounds, so one that has been made can seem unstable, most of all where that element is among its competing phases.", "r²SCAN can give a metal moments that are too large, or that the real one lacks, and can choose the wrong order."], "caution": "The crystal's structure or ground state is in some doubt; see the notes after the results.", "values": {"surface_energy_J_per_m2": 2.7, "work_function_eV": 4.19, "tensile_surface_stress_averaged_over_directions_N_per_m": 2.8, "outer_atoms_move_out_from_slab_middle_A": {"Nb": {"least": -0.2, "greatest": -0.1}, "Co": -0.04}, "moment_within_spheres_of_topmost_atoms_μB": {"Co": 1.83}, "their_moment_within_spheres_in_the_crystal_μB": {"Co": 1.47}}, "structure": {"cell": {"a": 4.857, "c": 26.46}, "sites": [["Nb", "6c", 0, 0, 0.1685], ["Nb", "6c", 0, 0, 0.3478], ["Nb", "6c", 0, 0, 0.451], ["Co", "3a", 0, 0, 0], ["Co", "18h", 0.1681, 0.8319, 0.925]], "relaxed_in": "r²SCAN", "starting_structure": "a calculated one from the Materials Project", "slab": {"atoms": 78, "thickness_A": 12.0, "surface_cell": {"a": 4.86, "b": 18.51, "gamma": 90.0}}}, "ground_state": {"method": "r²SCAN", "program": "dft", "energy_above_hull_meV_per_atom": 37, "magnetic_order": "antiferromagnetic", "kind_of_order_is_decided_in_this_method": false}, "notes_on_the_results": {"notes": ["The remaining notes are on the crystal's structure and ground state.", "The magnetic order is undecided, since the lowest states are too close to rank with confidence."]}, "run_times": {"this_property": ["The learned potential PET-OMat, first guess at the structure, which DFT may not use (26 atoms): 10 s on 4 vCPUs (AMD EPYC).", "The learned potential PET-OMat, screening and relaxations of candidate slabs, 3 runs (at most 96 atoms): from 50 s (1 face) to 1.7 min (6 faces) on 16 vCPUs (Intel Xeon), summing to 3.5 min.", "r²SCAN relaxation in a fixed cell, 2 runs (spin-polarised, cell with vacuum, 6 steps): 6.3 min (26 atoms, 64 k-points) and 3.7 h (78 atoms, 16 k-points) on 16 vCPUs (AMD EPYC).", "r²SCAN single point, 2 runs (26 atoms, spin-polarised): 4.5 min (144 k-points, cell with vacuum) and 14 min (576 k-points) on 16 vCPUs (Intel Xeon).", "r²SCAN single point, 2 runs (spin-polarised): 6.3 min (26 atoms, 612 k-points) and 16 min (78 atoms, 36 k-points, cell with vacuum) on 32 vCPUs (AMD EPYC).", "r²SCAN relaxation in a fixed cell, unfinished, 2 runs (78 atoms, 24 k-points, spin-polarised, cell with vacuum): 8.3 h each on 16 vCPUs (AMD EPYC).", "r²SCAN relaxation in a fixed cell, with its SCF unconverged, 2 runs (78 atoms, 16 k-points, spin-polarised, cell with vacuum): 4.2 to 6.7 h each on 16 vCPUs (AMD EPYC).", "r²SCAN relaxation in a fixed cell, out of memory (78 atoms, 16 k-points, spin-polarised, cell with vacuum): 7 s on 32 vCPUs (AMD EPYC).", "Together these used 519 vCPU-hours.", "These runs were for 5 cuts of its faces together."]}}